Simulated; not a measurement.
{"formula": "C5H5NO5S", "space_group": "P2_12_12_1", "property": "orbital make-up of the electronic states", "method": {"name": "r²SCAN+rVV10, with Löwdin's projections of the states", "program": "our DFT code", "known_error": "In our tests on 61 crystals, our DFT code and VASP agreed within 0.05 eV on a centre and 1 point on a share nine times in ten, but another choice of orbitals often changes a share by 10 to 60% of itself, and typically moves a centre by 0.1 eV, or by 0.3 for an early metal's d and 0.7 for a metal's p."}, "notes": ["Our DFT code projects the states on free atoms' orbitals, made orthogonal by Löwdin's method, and our own script averages over energy, so counts and shares are approximate.", "A shell's centre is the mean energy of the middle 80% of its filled states, over all its element's atoms, and its marks are the means around their 10% and 90% points. Its count includes its share of the bonds, so a formally empty shell has one too.", "Energies are from the valence-band top, and states are counted down to −12 eV. A shell may have gaps between its marks, so its centre is a mean and needn't be a level. Weight in a distant band can pull a mark far out, and the centre too.", "The shares of the highest filled and the lowest empty state are means over any states that are degenerate with them. Those within 0.3 eV can differ, since a flatter band nearby can outweigh that state.", "The rest of the states lies in shells that aren't named, such as most elements' outer s, or in no orbital, as between the atoms.", "The remaining notes are on the crystal's structure and ground state.", "In a crystal of molecules, the gap in r²SCAN+rVV10 was typically 35 to 45% narrower than by G₀W₀ in our tests."], "caution": "Some of these results are doubtful; see the notes after them.", "structure": {"cell": {"a": 6.318, "b": 6.445, "c": 16.318}, "sites": [["C", "4a", 0.0989, 0.0772, 0.3229], ["C", "4a", 0.1269, 0.1186, 0.4139], ["C", "4a", 0.1605, 0.7581, 0.384], ["C", "4a", 0.1837, 0.9164, 0.451], ["C", "4a", 0.2251, 0.8367, 0.7704], ["H", "4a", 0.0535, 0.6326, 0.1988], ["H", "4a", 0.0354, 0.2375, 0.4443], ["H", "4a", 0.1488, 0.8706, 0.5133], ["H", "4a", 0.2066, 0.6701, 0.779], ["H", "4a", 0.2459, 0.8747, 0.7061], ["O", "4a", 0.0305, 0.9447, 0.7936], ["O", "4a", 0.1066, 0.8537, 0.3133], ["O", "4a", 0.1283, 0.1984, 0.61], ["O", "4a", 0.1728, 0.5725, 0.389], ["O", "4a", 0.187, 0.5772, 0.5984], ["N", "4a", 0.1576, 0.9163, 0.9443], ["S", "4a", 0.0506, 0.4061, 0.616]], "relaxed_in": "r²SCAN+rVV10", "starting_structure": "a measured one from the Crystallography Open Database"}, "values": {"filled_shells": {"C 2p": {"electrons_per_atom": 2.5, "centre_eV": -5.23, "lower_mark_eV": -9.8, "upper_mark_eV": -1.6}, "H 1s": {"electrons_per_atom": 0.7, "centre_eV": -5.4, "lower_mark_eV": -9.8, "upper_mark_eV": -1.7}, "O 2p": {"electrons_per_atom": 4.6, "centre_eV": -3.38, "lower_mark_eV": -7.6, "upper_mark_eV": -0.9}, "N 2p": {"electrons_per_atom": 3.5, "centre_eV": -3.4, "lower_mark_eV": -9.2, "upper_mark_eV": -0.3}, "S 3p": {"electrons_per_atom": 1.3, "centre_eV": -6.45, "lower_mark_eV": -10.5, "upper_mark_eV": -3.1}}, "shares_within_0.3_eV_of_the_valence_band_top_percent": {"O 2p": 55, "N 2p": 24, "C 2p": 13, "H 1s": 2, "the rest": 6}, "shares_within_0.3_eV_of_the_conduction_band_bottom_percent": {"C 2p": 51, "O 2p": 32, "N 2p": 8, "H 1s": 1, "the rest": 7}, "shares_of_the_highest_filled_state_percent": {"O 2p": 43, "N 2p": 36, "C 2p": 12, "H 1s": 2, "S 3p": 1, "the rest": 7}, "shares_of_the_lowest_empty_state_percent": {"C 2p": 51, "O 2p": 32, "N 2p": 8, "H 1s": 1, "S 3p": 1, "the rest": 8}}, "ground_state": {"method": "r²SCAN+rVV10", "program": "our DFT code", "energy_above_hull_meV_per_atom": 353, "magnetic_order": "none"}, "notes_on_the_results": {"notes": ["What a shell has below the lowest energy that is counted, as in the 2s bands of N, O and F, is left out, so its count can be short. That limit may run through a band here, so the marks and centres of S 3p may depend on it.", "The remaining notes are on the crystal's structure and ground state.", "Its volume ends 7% smaller than in the measured structure from which it began. The calculation leaves out thermal and zero-point expansion."]}, "run_times": {"this_property": ["Our DFT code, r²SCAN+rVV10 single point with density of states (68 atoms, 48 k-points, 324-point k-mesh for the density of states): 5.5 min on 16 vCPUs (Intel Xeon)."]}}